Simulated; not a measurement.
{"formula": "Sc2GaGe2", "space_group": "Immm", "property": "optical response and colour of a metal", "method": {"name": "r²SCAN", "program": "dft", "known_error": "In our tests on 21 metals, its reflectance near 633 nm missed the measured one by 4 percentage points in the median, but by 19 to 28 in copper, TiN and AuAl₂, and in an earlier test by 38 in VN."}, "notes": ["The spectrum is that of independent particles, without local fields or spin–orbit coupling. The free electrons' damping isn't calculated, but taken as 0.1 eV. The transitions between bands are smeared by 0.1 eV, and their lifetimes, which would smooth peaks and dips, are left out.", "A reflectance is a flat surface's at normal incidence, and the colour is that of its mirror reflection in daylight. They and ε are means over polarisations. The film is free-standing and has that mean ε, and the sunlight is AM1.5G. The sphere is far smaller than the wavelength, and a value for a range is a mean over photon energy.", "The lowest plasmon is taken as the first energy at which ε₁ rises through zero with an ε₂ under 2, or under 5 if that zero is sharp. The strongest peak of energy loss can lie far higher. Over 8 eV ε₁ often grazes zero, so the plasmon can be many eV wide, and another zero could have counted. Its energy hasn't been tested against measurement."], "values": {"unscreened_plasma_energy_of_free_electrons_eV": 4.55, "least_unscreened_plasma_energy_over_polarisations_eV": 3.13, "polarisation_of_plasmon_and_onset": "along b", "lowest_plasmon_eV": 15.35, "interband_onset_eV": null, "reflectance_percent": {"450 nm": 52, "550 nm": 52, "633 nm": 56, "650 nm": 55}, "permittivity_at_633_nm": {"ε1": 0.63, "ε2": 20}, "interband_ε2": {"0.5 eV": 48, "0.75 eV": 33, "1 eV": 27, "1.25 eV": 25, "1.5 eV": 22, "2 eV": 19, "3 eV": 15, "5 eV": 9.4}, "colour_CIELAB": {"L*": 78, "a*": 2, "b*": 2, "C*": 3}, "sunlight_absorbed_by_an_opaque_piece_percent": 44, "daylight_through_a_10_nm_film_percent": 25, "width_of_hyperbolic_range_eV": 0.0, "absorption_of_a_small_sphere_in_water_um2_per_um3": {"400 to 700 nm": 13, "700 to 1350 nm": 4.7}, "mean_interband_ε2_from_800_to_2500_nm": 29}, "structure": {"cell": {"a": 3.892, "b": 5.958, "c": 8.01}, "sites": [["Sc", "4i", 0, 0, 0.2835], ["Ga", "2b", 0, 0.5, 0.5], ["Ge", "4g", 0, 0.2911, 0]], "relaxed_in": "r²SCAN", "starting_structure": "a calculated one from the Alexandria database"}, "ground_state": {"method": "r²SCAN", "program": "dft", "energy_above_hull_meV_per_atom": 43, "magnetic_order": "none"}, "notes_on_the_results": {"notes": ["The free electrons' plasma energy is 4.55 eV (4.4 along a, 5.7 along b and 3.1 along c). The plasmon is given for light polarised along b, where the crystal conducts best. With the transitions between bands, the lowest plasmon lies at 15.35 eV, where that polarisation's ε₁ rises through zero and ε₂, with the free electrons' part, is 0.14.", "For light polarised along b, the ε₂ of the transitions between bands is already over 1 at 0.3 eV, the lowest energy that is looked at, so no onset is given. A clear window, in which it stays under 1 just above the plasmon, is looked for only where the plasmon lies under 5 eV.", "At 633 nm, by axis, ε is 4.3 + 20i along a, −16 + 24i along b and 13 + 17i along c. Depending on the polarisation, it reflects 51% along a, 71% along b and 46% along c, a contrast of 25 points.", "The absorption of a small sphere of it in water has no strong, clear peak between 0.5 and 5 eV, but rises to 54 μm² per μm³ by 5 eV. The sphere's plasmon needs ε₁ near −3.5 and a small ε₂.", "From 0.62 eV to 4.41 eV, ε₁ is negative for one polarisation and positive for another. But to count as hyperbolic it has to be larger in size than ε₂ in both, and no such range is 0.05 eV wide. Within that stretch it comes nearest at 2.07 eV, where ε is 3.1 + 20i along a, −14 + 19i along b and 13 + 17i along c."]}, "run_times": {"this_property": ["r²SCAN single point with independent-particle optics (5 atoms, 648 k-points, 324-point k-mesh for the optics, 71 bands, k·p interpolation between the k-points): 44 s on 4 vCPUs (AMD EPYC)."]}}